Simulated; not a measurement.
{"material": "amorphous SiO₂/largely crystalline HfO₂ with an oxide layer of 50% Al and 50% Sc", "family": "dipole layers between amorphous silica and largely crystalline hafnia", "design": {"dopant": "Sc", "codopant": "Al", "share": 50}, "added_cations_1e14_per_cm2": {"Al": 3.63, "Sc": 3.63}, "method": "Learned potentials made this structure. NEP89 quenched the two films, and PET-MAD relaxed them, and then, with every mass set to 25 u, melted the middle of the stack at 5000 K, held it at 3200 K for 4.5 ps, cooled it to 1400 K in 9 ps and then to 100 K, and relaxed it. r²SCAN at 500 eV (PAW, Γ point, dipole correction) then relaxed it for up to 12 steps, towards 0.12 eV/Å. Atoms tagged 0 stayed where the potentials put them, and those tagged 2 moved as one body. The undoped stacks' and crystalline oxides' values were calculated beforehand in the DFT code, with the same PAW files. A threshold shift is the vacuum step of a blank, which is the same stack with a layer of HfO₂, less this stack's.", "check_against_measurements": "This method missed its check: for six elements, differences between mean shifts were 0.32 V off, where 0.25 was allowed and predicting no change gives 0.44. That supports a large change's direction, and not its size. The other quantities are unchecked. Measured with Al alone, in other stacks: +40 mV for each 10¹⁴/cm² (Suarez-Segovia et al., IEEE Electron Device Letters), and +0.12 V for 0.56 nm of its oxide (Zheng et al., IEEE Transactions on Electron Devices, 2022). Measured with Sc alone, in other stacks: −0.05 V for a whole film of its oxide, with fixed charge taken out (Adachi et al., ECS Transactions 11(4), 157, 2007).", "limits": "There is no silicon channel, gate metal or fixed charge, and the layer was put at the interface by hand. The potentials have no explicit long-range electrostatics. PET-MAD's energies favour large dipoles more than r²SCAN's do, so it probably exaggerates differences between layers. The slab's free faces can set its gap. The melt's height is fixed by an assumed volume for each oxide, which the added thickness mostly repeats.", "note": "This is one small glass. Its step scatters from glass to glass by 0.6 to 1.2 V, depending on the layer, so only the mean of many is a prediction. A state's shares are as the DFT code divides it among the atoms, and another division would give other shares.", "zero_of_the_shifts": "The blank only adds HfO₂ to HfO₂, which should shift nothing, yet its vacuum step lies 0.26 ± 0.05 V from that of the stack with no layer, for an unknown cause. So the zero of these shifts is unsure by about that much, and those from the blank were mostly more negative than the measured ones. This layer's mean shift is negative from the blank and positive from the stack with no layer, so the calculation doesn't show which way it moves a threshold.", "threshold_shift_of_all_cells_V": {"mean": -0.108, "standard_error": 0.071, "cells": 127, "mean_from_the_stack_with_no_layer": 0.156}, "r2SCAN": {"vacuum_step_hafnia_less_silica_eV": -1.965, "slab_gap_eV": 4.413, "highest_filled_state_shares": {"Si": 0.02, "O": 0.95, "Hf": 0.0, "Sc": 0.01, "Al": 0.01}, "lowest_empty_state_shares": {"Si": 0.0, "O": 0.4, "Hf": 0.59, "Sc": 0.0, "Al": 0.0}, "threshold_shift_V": 0.439, "largest_force_left_eV_per_angstrom": 0.087, "dopants": {"Al": {"effective_coordination_number": 4.02, "oxygen_bond_angstrom": 1.775, "share_of_its_oxygens_on_Si": 0.47, "share_of_its_oxygens_on_Hf": 0.33}, "Sc": {"effective_coordination_number": 4.34, "oxygen_bond_angstrom": 2.054, "share_of_its_oxygens_on_Si": 0.65, "share_of_its_oxygens_on_Hf": 0.35}}, "Si_O_Si_bridges": 41, "oxygens_on_one_Si": 14, "O_O_bonds": 0}, "structure_from_the_learned_potentials": {"cell_angstrom": [10.5, 10.5, 29.0], "elements": "Si Si O O Si O Si O Si Si O O O O O O Si O O Si O O Si O O O O O Si O O O O Si O O Si Si O O Si O Si Si O O Si Si O O O O O O Si O O O O O O O Si O O Si O Si Si O O Si O O O Hf Hf O Hf Hf O Hf Hf O O O O O O Hf O O O O O O O O O Hf Hf O O O Hf Hf O O O Hf O O O O Hf O Hf O O Hf Hf O Hf Hf Hf Hf O O O O O Hf O Hf O O O O O Hf O O O Hf O O Sc O O Al O O O Sc Al O Al O Al O O O Sc Sc", "tags": "10101111000111100010000110110000000110011110001110101001110001100001000111221222111212212211122122212112111212222121112212112121112222112121112211111111111111111111", "positions_angstrom": [[2.977, 5.852, 14.449], [3.743, 7.962, 6.431], [3.74, 8.881, 15.561], [6.683, 7.696, 8.326], [2.219, 8.778, 14.934], [1.173, 7.772, 9.795], [7.424, 8.517, 10.99], [2.704, 5.611, 9.471], [7.82, 4.75, 7.484], [2.595, 2.684, 7.761], [5.491, 1.182, 6.598], [1.713, 4.829, 14.845], [6.176, 5.163, 12.794], [7.143, 1.401, 12.964], [6.677, 9.633, 10.058], [7.615, 5.301, 9.003], [2.109, 6.927, 8.741], [10.08, 1.79, 8.597], [6.665, 7.06, 10.679], [6.416, 6.373, 9.211], [4.412, 10.348, 8.56], [3.906, 3.559, 8.08], [4.159, 0.345, 7.023], [10.233, 4.088, 12.702], [7.206, 8.845, 12.546], [9.396, 4.462, 7.321], [4.934, 2.878, 12.754], [5.044, 0.725, 11.258], [6.806, 7.455, 6.714], [1.114, 6.364, 7.609], [6.284, 1.548, 9.094], [2.072, 2.208, 9.197], [2.573, 7.153, 5.579], [4.028, 4.717, 9.201], [5.128, 5.672, 8.548], [0.419, 1.972, 11.185], [10.332, 8.74, 9.7], [6.64, 1.864, 7.528], [7.368, 5.939, 6.459], [3.614, 5.289, 13.056], [2.165, 3.173, 14.874], [4.037, 6.037, 15.655], [0.347, 2.596, 12.676], [9.496, 8.738, 6.786], [3.752, 9.564, 6.131], [1.523, 3.654, 7.087], [5.536, 1.352, 12.724], [0.694, 1.392, 9.711], [4.581, 4.377, 10.699], [0.493, 5.216, 5.391], [8.316, 6.484, 13.912], [6.892, 3.44, 7.251], [2.095, 7.254, 14.254], [9.544, 8.254, 8.348], [1.056, 6.641, 6.017], [4.938, 0.566, 14.012], [9.097, 8.53, 10.77], [0.519, 10.245, 9.767], [3.296, 7.754, 7.996], [2.926, 1.389, 6.87], [8.011, 1.134, 7.131], [1.419, 2.188, 15.951], [4.8, 4.407, 12.311], [10.473, 7.84, 5.834], [5.292, 7.533, 6.099], [9.605, 1.288, 7.103], [10.063, 10.273, 6.721], [5.55, 0.266, 9.771], [0.107, 3.94, 6.383], [7.954, 8.522, 6.244], [10.096, 2.412, 5.995], [6.831, 5.824, 14.107], [0.444, 2.149, 19.89], [0.435, 9.223, 19.882], [1.85, 3.94, 21.792], [8.57, 0.438, 23.174], [6.901, 1.946, 18.056], [4.569, 7.444, 21.598], [3.323, 0.441, 23.183], [5.984, 2.19, 22.073], [5.452, 7.357, 17.767], [1.623, 9.14, 18.198], [1.623, 2.208, 18.137], [9.821, 3.943, 21.587], [8.415, 2.166, 19.565], [9.82, 0.441, 21.591], [4.619, 2.194, 23.55], [5.702, 9.04, 19.888], [4.569, 0.444, 21.595], [0.737, 5.691, 22.073], [9.574, 4.721, 15.537], [7.995, 7.375, 17.896], [8.042, 0.31, 17.907], [9.818, 7.442, 21.588], [1.85, 7.442, 21.793], [5.31, 4.476, 17.762], [9.868, 2.193, 23.548], [7.428, 9.192, 23.597], [7.427, 5.686, 23.602], [6.906, 9.128, 18.2], [5.984, 9.191, 22.075], [1.834, 2.649, 13.376], [3.118, 2.192, 19.647], [2.177, 2.191, 23.609], [9.477, 7.409, 19.484], [9.526, 0.409, 19.427], [2.768, 3.969, 17.927], [2.178, 9.191, 23.608], [0.428, 5.657, 19.993], [3.322, 7.441, 23.185], [7.099, 0.44, 21.782], [4.569, 3.948, 21.598], [1.849, 0.441, 21.795], [5.526, 0.263, 18.015], [0.736, 2.19, 22.077], [5.629, 2.229, 16.487], [6.879, 5.728, 18.338], [5.687, 5.753, 19.943], [9.868, 9.187, 23.548], [8.573, 7.437, 23.174], [9.504, 3.87, 19.497], [7.426, 2.188, 23.596], [4.169, 0.446, 19.479], [4.207, 7.449, 19.488], [0.736, 9.19, 22.076], [1.617, 5.677, 18.374], [7.1, 3.941, 21.783], [3.122, 5.679, 19.8], [7.89, 3.942, 17.76], [3.136, 9.201, 19.702], [7.096, 7.438, 21.79], [3.322, 3.94, 23.184], [9.868, 5.688, 23.545], [8.572, 3.938, 23.172], [0.302, 3.964, 18.016], [1.711, 10.009, 14.043], [4.619, 5.691, 23.559], [2.86, 0.423, 17.811], [2.176, 5.691, 23.604], [4.204, 3.951, 19.443], [6.27, 9.2, 16.084], [8.393, 5.614, 19.699], [4.621, 9.193, 23.554], [5.982, 5.688, 22.081], [8.905, 10.102, 14.799], [8.18, 2.123, 15.705], [7.592, 8.619, 14.385], [0.293, 0.467, 17.83], [0.314, 7.326, 18.043], [5.078, 3.88, 16.094], [2.782, 7.395, 17.979], [6.694, 4.658, 15.344], [8.415, 9.149, 19.68], [4.868, 0.295, 15.907], [8.35, 1.224, 14.196], [10.01, 1.601, 13.665], [8.239, 3.802, 15.994], [5.686, 2.283, 19.731], [4.981, 7.642, 15.998], [6.074, 7.137, 14.682], [1.172, 9.024, 16.178], [3.711, 3.345, 15.19], [0.344, 0.316, 15.276], [10.194, 5.507, 14.008]]}, "structure_after_r2SCAN": {"cell_angstrom": [10.5, 10.5, 29.0], "elements": "Si Si O O Si O Si O Si Si O O O O O O Si O O Si O O Si O O O O O Si O O O O Si O O Si Si O O Si O Si Si O O Si Si O O O O O O Si O O O O O O O Si O O Si O Si Si O O Si O O O Hf Hf O Hf Hf O Hf Hf O O O O O O Hf O O O O O O O O O Hf Hf O O O Hf Hf O O O Hf O O O O Hf O Hf O O Hf Hf O Hf Hf Hf Hf O O O O O Hf O Hf O O O O O Hf O O O Hf O O Sc O O Al O O O Sc Al O Al O Al O O O Sc Sc", "tags": "10101111000111100010000110110000000110011110001110101001110001100001000111221222111212212211122122212112111212222121112212112121112222112121112211111111111111111111", "positions_angstrom": [[2.75, 5.478, 14.243], [3.743, 7.962, 6.431], [3.471, 8.45, 15.249], [6.683, 7.696, 8.326], [1.958, 8.358, 14.618], [1.164, 7.742, 9.804], [7.429, 8.504, 10.95], [2.726, 5.63, 9.497], [7.82, 4.75, 7.484], [2.595, 2.684, 7.761], [5.491, 1.182, 6.598], [1.53, 4.448, 14.743], [6.069, 4.849, 12.616], [6.902, 1.135, 12.99], [6.729, 9.641, 10.015], [7.615, 5.301, 9.003], [2.109, 6.927, 8.741], [10.08, 1.79, 8.597], [6.658, 7.049, 10.675], [6.416, 6.373, 9.211], [4.412, 10.348, 8.56], [3.906, 3.559, 8.08], [4.159, 0.345, 7.023], [9.989, 3.819, 12.726], [7.143, 8.781, 12.504], [9.396, 4.462, 7.321], [4.76, 2.62, 12.72], [4.922, 0.565, 11.163], [6.806, 7.455, 6.714], [1.114, 6.364, 7.609], [6.284, 1.548, 9.094], [2.072, 2.208, 9.197], [2.573, 7.153, 5.579], [4.028, 4.717, 9.201], [5.128, 5.672, 8.548], [0.267, 1.874, 11.088], [10.343, 8.723, 9.691], [6.64, 1.864, 7.528], [7.368, 5.939, 6.459], [3.427, 4.948, 12.872], [1.976, 2.8, 14.724], [3.811, 5.713, 15.405], [0.127, 2.346, 12.601], [9.496, 8.738, 6.786], [3.752, 9.564, 6.131], [1.523, 3.654, 7.087], [5.322, 1.083, 12.666], [0.706, 1.347, 9.656], [4.542, 4.142, 10.606], [0.493, 5.216, 5.391], [8.177, 6.191, 13.753], [6.892, 3.44, 7.251], [1.792, 6.821, 13.974], [9.544, 8.254, 8.348], [1.056, 6.641, 6.017], [4.582, 0.221, 13.809], [9.099, 8.537, 10.762], [0.563, 10.205, 9.687], [3.296, 7.754, 7.996], [2.926, 1.389, 6.87], [8.011, 1.134, 7.131], [1.194, 1.77, 15.717], [4.674, 4.116, 12.198], [10.473, 7.84, 5.834], [5.292, 7.533, 6.099], [9.605, 1.288, 7.103], [10.063, 10.273, 6.721], [5.561, 0.23, 9.718], [0.107, 3.94, 6.383], [7.954, 8.522, 6.244], [10.096, 2.412, 5.995], [6.721, 5.478, 13.931], [0.112, 1.618, 19.582], [0.1, 8.709, 19.546], [1.483, 3.424, 21.455], [8.203, -0.077, 22.837], [6.673, 1.45, 17.737], [4.201, 6.929, 21.262], [2.956, -0.075, 22.846], [5.617, 1.675, 21.736], [5.154, 6.923, 17.472], [1.311, 8.619, 17.87], [1.324, 1.709, 17.865], [9.454, 3.427, 21.251], [8.111, 1.653, 19.261], [9.452, -0.074, 21.255], [4.252, 1.678, 23.213], [5.349, 8.556, 19.576], [4.202, -0.071, 21.259], [0.37, 5.175, 21.737], [9.392, 4.554, 15.505], [7.694, 6.902, 17.566], [7.78, -0.203, 17.582], [9.451, 6.926, 21.252], [1.482, 6.927, 21.457], [5.044, 3.956, 17.438], [9.5, 1.678, 23.211], [7.06, 8.676, 23.261], [7.059, 5.171, 23.266], [6.598, 8.65, 17.924], [5.617, 8.675, 21.739], [1.64, 2.347, 13.22], [2.801, 1.678, 19.343], [1.809, 1.676, 23.272], [9.158, 6.917, 19.144], [9.229, -0.099, 19.097], [2.461, 3.463, 17.627], [1.81, 8.676, 23.271], [0.081, 5.157, 19.643], [2.954, 6.925, 22.848], [6.732, -0.075, 21.445], [4.202, 3.433, 21.261], [1.482, -0.075, 21.458], [5.272, -0.183, 17.734], [0.369, 1.675, 21.74], [5.506, 1.719, 16.101], [6.565, 5.265, 18.033], [5.338, 5.254, 19.609], [9.501, 8.672, 23.211], [8.206, 6.922, 22.838], [9.16, 3.392, 19.179], [7.058, 1.673, 23.26], [3.866, -0.051, 19.146], [3.866, 6.945, 19.154], [0.368, 8.674, 21.74], [1.3, 5.163, 18.036], [6.732, 3.425, 21.446], [2.784, 5.174, 19.462], [7.62, 3.501, 17.547], [2.8, 8.711, 19.351], [6.728, 6.923, 21.453], [2.954, 3.425, 22.848], [9.501, 5.173, 23.208], [8.205, 3.423, 22.836], [-0.01, 3.422, 17.728], [1.465, 9.61, 13.762], [4.252, 5.176, 23.223], [2.63, -0.064, 17.429], [1.809, 5.176, 23.268], [3.901, 3.447, 19.103], [5.986, 8.798, 15.822], [8.048, 5.155, 19.411], [4.254, 8.678, 23.217], [5.615, 5.173, 21.744], [8.725, 9.76, 14.7], [8.126, 1.776, 15.617], [7.438, 8.258, 14.284], [0.038, -0.038, 17.502], [0.009, 6.841, 17.708], [4.986, 3.364, 15.768], [2.468, 6.884, 17.647], [6.576, 4.275, 15.138], [8.084, 8.653, 19.387], [4.523, -0.139, 15.677], [8.176, 0.873, 14.101], [9.807, 1.26, 13.503], [8.151, 3.462, 15.833], [5.367, 1.8, 19.407], [4.741, 7.253, 15.701], [5.909, 6.757, 14.466], [0.9, 8.539, 15.855], [3.515, 2.939, 15.028], [0.143, -0.083, 15.066], [10.069, 5.287, 13.947]]}, "run_times": ["melt and quench of 2 cells with the learned potential PET-MAD, 64 runs (164 atoms): 2,060 to 5,225 s each on 4 vCPUs (AMD EPYC, Intel Xeon).", "r²SCAN relaxation, 128 runs (164 atoms): 98 to 963 s each on 16 vCPUs (AMD EPYC, Intel Xeon).", "HSE06 single point, 4 runs (164 atoms): 377 to 1,376 s each on 16 vCPUs (AMD EPYC, Intel Xeon)."]}